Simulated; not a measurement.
{"formula": "Pd5TlAs", "space_group": "P4/mmm", "property": "optical response and colour of a metal", "method": {"name": "r²SCAN", "program": "dft", "known_error": "In our tests on 21 metals, its reflectance near 633 nm missed the measured one by 4 percentage points in the median, but by 19 to 28 in copper, TiN and AuAl₂, and in an earlier test by 38 in VN."}, "notes": ["The spectrum is that of independent particles, without local fields or spin–orbit coupling. The free electrons' damping isn't calculated, but taken as 0.1 eV. The transitions between bands are smeared by 0.1 eV, and their lifetimes, which would smooth peaks and dips, are left out.", "A reflectance is a flat surface's at normal incidence, and the colour is that of its mirror reflection in daylight. They and ε are means over polarisations. The film is free-standing and has that mean ε, and the sunlight is AM1.5G. The sphere is far smaller than the wavelength, and a value for a range is a mean over photon energy.", "The lowest plasmon is taken as the first energy at which ε₁ rises through zero with an ε₂ under 2, or under 5 if that zero is sharp."], "values": {"unscreened_plasma_energy_of_free_electrons_eV": 3.19, "least_unscreened_plasma_energy_over_polarisations_eV": 3.03, "polarisation_of_plasmon_and_onset": "along c", "lowest_plasmon_eV": null, "interband_onset_eV": null, "reflectance_percent": {"450 nm": 55, "550 nm": 65, "633 nm": 64, "650 nm": 64}, "permittivity_at_633_nm": {"ε1": -7.3, "ε2": 27}, "interband_ε2": {"0.5 eV": 30, "0.75 eV": 48, "1 eV": 63, "1.25 eV": 45, "1.5 eV": 36, "2 eV": 26, "3 eV": 11, "5 eV": 5.5}, "plasmonic_quality_−ε1/ε2_at_633_nm": 0.27, "colour_CIELAB": {"L*": 84, "a*": -3, "b*": 8, "C*": 8}, "sunlight_absorbed_by_an_opaque_piece_percent": 37, "daylight_through_a_10_nm_film_percent": 21, "width_of_hyperbolic_range_eV": 0.0, "absorption_of_a_small_sphere_in_water_um2_per_um3": {"400 to 700 nm": 18, "700 to 1350 nm": 3.7}, "mean_interband_ε2_from_800_to_2500_nm": 47}, "structure": {"cell": {"a": 4.03, "c": 7.114}, "sites": [["Pd", "1a", 0, 0, 0], ["Pd", "4i", 0, 0.5, 0.2928], ["Tl", "1c", 0.5, 0.5, 0], ["As", "1b", 0, 0, 0.5]], "relaxed_in": "r²SCAN", "starting_structure": "a calculated one from the Materials Project"}, "ground_state": {"method": "r²SCAN", "program": "dft", "energy_above_hull_meV_per_atom": 0, "magnetic_order": "none"}, "notes_on_the_results": {"notes": ["The free electrons' plasma energy is 3.19 eV (3.0 across c and 3.5 along c). The plasmon is given for light polarised along c, where the crystal conducts best. That polarisation's ε₁ first rises through zero at 0.44 eV, but with an ε₂ of 30 that is too damped to count as a plasmon. That polarisation has no plasmon up to 24 eV.", "Up to 8 eV, the mean ε₂ of the transitions between bands has a local peak of 69 at 0.9 eV. For light polarised along c, the ε₂ of the transitions between bands is already over 1 at 0.3 eV, the lowest energy that is looked at, so no onset is given.", "At 633 nm, by axis, ε is −11 + 26i across c and 0.65 + 30i along c. Depending on the polarisation, it reflects 67% across c and 59% along c, a contrast of 7 points by the unrounded values.", "The absorption of a small sphere of it in water has no strong, clear peak between 0.5 and 5 eV, but rises to 76 μm² per μm³ by 5 eV. The sphere's plasmon needs ε₁ near −3.5 and a small ε₂.", "From 4.48 eV to 5.46 eV, ε₁ is negative for one polarisation and positive for another, and that is the widest of several such stretches. But to count as hyperbolic it has to be larger in size than ε₂ in both, and no such range is 0.05 eV wide. Within that stretch it comes nearest at 5.20 eV, where ε is −0.85 + 5.2i across c and 0.66 + 5.9i along c."]}, "run_times": {"this_property": ["r²SCAN single point with independent-particle optics (7 atoms, 486 k-points, 60 empty bands): 6.5 min on 4 vCPUs (AMD EPYC)."]}}